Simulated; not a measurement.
{"formula": "GaO", "space_group": "Immm", "property": "infrared spectrum", "method": {"name": "r²SCAN, from the harmonic vibrations at Γ and the Born charges", "program": "dft", "known_error": "In our tests of r²SCAN on 200 measured infrared and Raman lines of 41 crystals, half of the frequencies were within 1.6% and nine in ten within 7%, soft ones worst, but no intensity was compared with a measurement."}, "notes": ["By symmetry, the optical modes are 2Ag + 2B2g + 2B3g, seen in Raman spectra alone; and B1u + B2u + B3u, seen in infrared spectra alone.", "Only a few kinds of bond are examined in naming a mode's motion, so it may also stretch others.", "The lines are at their harmonic, transverse frequencies. Stability away from Γ wasn't calculated. Intensities are areas, averaged over directions and for a mole of the formula as it's written. A relative one has the largest as 100, and is null where symmetry forbids the line. Brackets give the direction of the field that is absorbed. Only the main shares of the kinetic energy are given.", "The remaining notes are on the crystal's structure and ground state.", "The crystal lies 73 meV per atom above another structure of this formula, one from our own calculations in space group Pbca.", "The gap in r²SCAN is typically 20 to 30% too narrow, by our tests."], "values": {"infrared_active_lines": 3, "strongest_line_cm-1": 211, "its_intensity_km_per_mol": 570, "total_intensity_km_per_mol": 1363, "highest_polar_longitudinal_frequency_cm-1": 616, "lines": [{"frequency_cm-1": 154, "symmetry": "B3g", "relative_intensity": null, "raman_active": true, "kinetic_energy": "Ga 100%"}, {"frequency_cm-1": 194, "symmetry": "B2g", "relative_intensity": null, "raman_active": true, "kinetic_energy": "Ga 97%"}, {"frequency_cm-1": 211, "symmetry": "B2u (∥ b)", "relative_intensity": 100, "raman_active": false, "kinetic_energy": "O 81%, Ga 19%", "motion": "stretches Ga–O"}, {"frequency_cm-1": 311, "symmetry": "Ag", "relative_intensity": null, "raman_active": true, "kinetic_energy": "Ga 58%, O 42%"}, {"frequency_cm-1": 397, "symmetry": "Ag", "relative_intensity": null, "raman_active": true, "kinetic_energy": "O 58%, Ga 42%"}, {"frequency_cm-1": 421, "symmetry": "B1u (∥ c)", "relative_intensity": 65, "raman_active": false, "kinetic_energy": "O 81%, Ga 19%"}, {"frequency_cm-1": 439, "symmetry": "B3u (∥ a)", "relative_intensity": 74, "raman_active": false, "kinetic_energy": "O 81%, Ga 19%", "motion": "stretches Ga–O"}, {"frequency_cm-1": 580, "symmetry": "B2g", "relative_intensity": null, "raman_active": true, "kinetic_energy": "O 97%", "motion": "stretches Ga–O"}, {"frequency_cm-1": 584, "symmetry": "B3g", "relative_intensity": null, "raman_active": true, "kinetic_energy": "O 100%", "motion": "stretches Ga–O"}]}, "structure": {"cell": {"a": 3.29, "b": 3.954, "c": 8.229}, "sites": [["Ga", "4i", 0, 0, 0.1472], ["O", "4j", 0.5, 0, 0.2734]], "relaxed_in": "r²SCAN", "starting_structure": "a calculated one from the Alexandria database"}, "ground_state": {"method": "r²SCAN", "program": "dft", "energy_above_hull_meV_per_atom": 73, "magnetic_order": "none"}, "notes_on_the_results": {"notes": ["The Born charges, as means over directions and each element's atoms, are 2.45 for Ga and −2.45 for O."]}, "run_times": {"this_property": ["r²SCAN DFPT Γ-point phonons, permittivity and Born charges with their ground state (4 atoms, 256 k-points, further k-points of its own for the field's response): 38 s on 4 vCPUs (AMD EPYC)."]}}